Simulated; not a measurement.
{"formula": "TiNbCuAu", "space_group": "P4mm", "property": "relaxed structure and formation energy", "method": {"name": "r²SCAN", "program": "our DFT code", "known_error": "On alloys and other crystals with few anions or none in our tests, it missed measured formation enthalpies by 0.05 eV per atom and volumes by 1.5% on average. Its competing phases and elements may have used any of our builds. Put on one zero, their energies agreed within 0.13 meV per atom in nine of ten, but about one magnetic run in fifty ended in another state."}, "notes": ["A learned potential took the relaxation's first steps, and DFT finished it. No distortion of lower symmetry was looked for, except any that an order of spins or orbitals brings, so the crystal may be unstable against one.", "The values with spin–orbit coupling rest on a further run, with no atom moved. All the others leave it out. In our tests on six compounds, our DFT code and VASP differed by 0.01 eV per atom on average in the coupling's effect on the formation energy.", "The hull is built from a list of measured and predicted phases of these elements, in the same method. Most of those were relaxed by a learned potential and then loosely by DFT, which in a few left the potential's cell as it was.", "In our tests the cohesive energies of 22 transition metals missed by 0.4 eV per atom on average, and a compound carries its elements' errors in proportion.", "The states at the Fermi level are averaged over about 0.1 eV.", "Our list of phases has no other structure of this formula, so none was compared."], "structure": {"cell": {"a": 3.245, "c": 6.036}, "sites": [["Ti", "1a", 0, 0, 0], ["Nb", "1b", 0.5, 0.5, 0.2839], ["Cu", "1a", 0, 0, 0.5161], ["Au", "1b", 0.5, 0.5, 0.755]], "relaxed_in": "r²SCAN", "before_relaxation": {"source": "a calculated one from the Alexandria database", "space_group": "P4mm", "cell": {"a": 3.283, "c": 6.041}, "sites": [["Ti", "1a", 0, 0, 0], ["Nb", "1b", 0.5, 0.5, 0.2767], ["Cu", "1a", 0, 0, 0.5092], ["Au", "1b", 0.5, 0.5, 0.752]]}}, "values": {"formation_energy_eV_per_atom": -0.177, "energy_above_hull_meV_per_atom": 71, "cohesive_energy_eV_per_atom": 4.79, "band_gap_eV": 0.0, "states_at_fermi_level_per_eV_per_atom": 0.59, "unenhanced_sommerfeld_coefficient_mJ_per_K2_per_mol_of_atoms": 1.38, "density_g_per_cm3": 10.48, "volume_Å3_per_atom": 15.89, "magnetic_order": "none", "formation_energy_with_spin_orbit_eV_per_atom": -0.197, "band_gap_with_spin_orbit_eV": 0.0, "states_at_fermi_level_with_spin_orbit_per_eV_per_atom": 0.58, "dimensions_of_bonding": 3, "is_polar": true, "nearest_neighbours_Å": {"Nb–Cu": 2.69, "Cu–Au": 2.71, "Ti–Au": 2.73}, "neighbours": {"Ti": "4 Au at 2.73 Å, 4 Nb at 2.86 Å, 2 Cu at 2.92 and 3.11 Å and 4 Ti at 3.25 Å", "Nb": "4 Cu at 2.69 Å, 2 Au at 2.84 and 3.19 Å, 4 Ti at 2.86 Å and 4 Nb at 3.25 Å", "Cu": "4 Nb at 2.69 Å, 4 Au at 2.71 Å and 2 Ti at 2.92 and 3.11 Å", "Au": "4 Cu at 2.71 Å, 4 Ti at 2.73 Å and 2 Nb at 2.84 and 3.19 Å"}, "shortest_distances_of_other_pairs_Å": {"Cu–Cu": 3.25, "Au–Au": 3.25}, "lowest_mixture_of_other_formulas": [{"formula": "TiAu", "space_group": "Pmma", "share_of_atoms": 0.398, "formation_energy_eV_per_atom": -0.478, "structure_is_from": "the Materials Project"}, {"formula": "NbCu2", "space_group": "P6/mmm", "share_of_atoms": 0.375, "formation_energy_eV_per_atom": -0.02, "structure_is_by_analogy": true}, {"formula": "Ti3Nb3Au2", "space_group": "R32", "share_of_atoms": 0.136, "formation_energy_eV_per_atom": -0.301, "structure_is_by_analogy": true}, {"formula": "Nb13Au3", "space_group": "Pmmm", "share_of_atoms": 0.091, "formation_energy_eV_per_atom": -0.11, "structure_is_by_analogy": true}], "energy_above_that_mixture_meV_per_atom": 71}, "notes_on_the_results": {"notes": ["The formation energy is relative to ω-Ti (lower in r²SCAN than its usual form), bcc Nb, fcc Cu and fcc Au.", "No lower state came from starting with parallel or opposed spins."]}, "run_times": {"relaxation_and_ground_state": ["The learned potential PET-MAD, first guess at the structure, which DFT may not use (4 atoms): 19 s on 4 vCPUs (AMD EPYC).", "Our DFT code, r²SCAN single point, 10 runs: from 5 s (4 atoms, 512 k-points, light settings) to 21 s (8 atoms, 256 k-points, spin-polarised, light settings) on 4 vCPUs (AMD EPYC), summing to 1.8 min.", "Our DFT code, r²SCAN relaxation (4 atoms, 576 k-points, 6 steps): 14 s on 4 vCPUs (AMD EPYC).", "Our DFT code, r²SCAN relaxation (4 atoms, 3,200 k-points, 4 steps): 14 s on 16 vCPUs (AMD EPYC).", "Our DFT code, r²SCAN single point with band energies (4 atoms, 720 k-points, bands at 306 k-points): 13 s on 4 vCPUs (AMD EPYC).", "Our DFT code, r²SCAN single point with density of states (4 atoms, 2,250 k-points): 18 s on 4 vCPUs (AMD EPYC).", "Our DFT code, r²SCAN+SOC single point with density of states (4 atoms, 2,250 k-points): 24 s on 16 vCPUs (AMD EPYC).", "Together these used 21 vCPU-minutes."]}}